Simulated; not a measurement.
{"material": "A free film of monoclinic (P2₁/c) HfO2 with (110) faces, 8 layers of cations thick, at its crystal's own lattice, with 1 × (HF taken up) on each face of the cell", "series": ["A free film of monoclinic (P2₁/c) HfO2 with (110) faces, 8 layers of cations thick, at its crystal's own lattice, with both faces ended alike. What changes is the ending.", "A free film of HfO2 with faces that come from the fluorite cube's {110}, 8 layers of cations thick, at its crystal's own lattice, with 1 × (HF taken up) on each face of the cell. What changes is the phase and its face.", "A free film of a compound in the phase monoclinic (P2₁/c) with (110) faces, 8 layers of cations thick, at its crystal's own lattice, with 1 × (HF taken up) on each face of the cell. What changes is the compound.", "A free film of monoclinic (P2₁/c) HfO2 with (110) faces, 8 layers of cations thick, at its crystal's own lattice, with n × (HF taken up) on each face of the cell. What changes is the number n."], "method": "Plane-wave PAW DFT in VASP 6.6.1, with static nuclei and a 600 eV cutoff, on a neutral periodic film of Hf16O32F2H2 with 14 Å of vacuum and a dipole correction. It was cut from the crystal's r²SCAN+rVV10 structure (indexed on a cell of 5.087, 5.183 and 5.249 Å at 90.0°, 99.3° and 90.0°), with a face of 5.249 × 7.262 Å at 96.5°. Energies are on a 2×1 k-mesh that is shifted off Γ. Levels are on a 2×2 one with Γ, which can miss a band's edge, and so are HSE06's energies, as differences from r²SCAN+rVV10's. One-shot HSE06 is HSE06's energy and levels on r²SCAN+rVV10's orbitals, without self-consistency. There is no vibrational energy, substrate or electrode. The learned potential PET-MAD, with an electrostatic term of ours, relaxed 580 arrangements of a face on 2 cuts of the crystal, with the inside held, and then 61 whole films. With its steps, r²SCAN+rVV10 relaxed 1 structure. No larger cell was searched, and no other phase unless the film fell into it. Every atom was free, with no symmetry. The other functionals' values are single points on that structure and on its crystal's. By our own marks, a film keeps its phase if at most a twentieth of its middle layers' bonds break, as few are new, and as vectors they lie within 0.42 Å of the crystal's on average. A bond that moves by over 1.2 Å counts as broken.", "known_errors": ["We have no measured energy for this sort of ending.", "The crystals' ionisation energies in HSE06, one-shot or self-consistent, against 9 from photoemission on oxides and GaN: 7% off on average (our mark is 10%), and 3 are too large in size; the changes between them are 71% off (mark 50%), and 24 of 27 go the right way. This missed our marks.", "A search with twice the effort, from another seed, found a lower form, by over 0.02 J/m², in 3 of 34 films with an ending or moved ions that keep their phase. The largest gain was 0.09 J/m², or 8% of their mean surface energy.", "The records give the forms so found, but a film with no such start may have missed as much.", "With hydrogen on the faces, the levels depend on which of several nearly tied arrangements is lowest. In 33 of our first 94 watered films with several forms, those within 0.1 eV of each other differed by over 0.5 eV in the vacuum's step, and by up to 1.9 eV, or 30% of an ionisation energy.", "In PBEsol, Quantum ESPRESSO's energies for each area differ from VASP's by 1.1% on average, in 82 of our bare films.", "On average over the 348 of our bare HfO2 films that had both, one-shot HSE06 differs from self-consistent HSE06 by 0.3% in the energy for each area, +0.05 eV (+0.6%) in the ionisation energy and +0.13 eV (+2.5%) in the gap.", "Another code, our DFT code, with its own PAW files, puts the polar, antipolar and tetragonal crystals' r²SCAN+rVV10 energies over the monoclinic's within 2.1 meV per cation of VASP's, and within 3.5%."], "thickness_at_the_crystal's_density_nm": 1.44, "r²SCAN+rVV10_phase": "Of the 78 bonds that its middle has as cut, it has broken 0, and it has made 0 new. As vectors they lie 0.06 Å from the crystal's. The coordination there is 6.7. So it keeps its phase.", "energies": {"about": "The film's energy over that of its crystal and the gases, for the area of its two faces, so it's their mean. The cell takes up 2 HF, as free molecules at 0 K.", "surface_energy_J_per_m2": {"r²SCAN+rVV10": 0.774, "r²SCAN": 0.572, "PBEsol": 0.525, "LDA": 0.615, "one-shot HSE06": 0.486, "spread_as_percent_of_the_main_value": 37}, "the_compound's_usual_phase": "monoclinic (P2₁/c)", "the_film's_energy_over_that_phase's_crystal_and_the_gases_meV_per_cation": {"r²SCAN+rVV10": 228.8, "r²SCAN": 169.1, "PBEsol": 155.2, "LDA": 181.6, "one-shot HSE06": 143.7}, "coverage": "2.64 × (HF taken up) per nm²", "energy_of_the_change_from_the_bare_film_eV": {"for": "each (HF taken up)", "r²SCAN+rVV10": -2.662, "r²SCAN": -2.577, "PBEsol": -2.375, "LDA": -2.61, "one-shot HSE06": -2.433, "methods_agree_on_the_sign": "yes"}}, "r²SCAN+rVV10_stress": {"about": "The film's stress beyond its crystal's, as the mean of its two faces. It's positive where a face would shrink, and x is along the cell's first axis.", "surface_stress_N_per_m": {"xx": -1.33, "yy": 0.7, "xy": 0.07}}, "levels_eV": {"the_top's_vacuum_over_the_bottom's": {"r²SCAN+rVV10": 0.0, "r²SCAN": 0.0, "PBEsol": 0.0, "LDA": 0.0}, "about_the_edges": "Against the vacuum beside each face. The film's own edges are its last filled and first empty levels, wherever in the film they lie. The crystal's edges are those of the bulk, placed by the mean potential at the middle layers' cations, so they leave out surface states and confinement.", "the_film's_own_edges": {"r²SCAN+rVV10": {"top": {"ionisation_energy": 7.69, "electron_affinity": 3.05}, "bottom": {"ionisation_energy": 7.69, "electron_affinity": 3.06}, "gap": 4.64}, "one-shot HSE06": {"top": {"ionisation_energy": 8.46, "electron_affinity": 2.59}, "bottom": {"ionisation_energy": 8.46, "electron_affinity": 2.59}, "gap": 5.87}}, "the_crystal's_edges": {"r²SCAN+rVV10": {"top": {"ionisation_energy": 7.75, "electron_affinity": 3.2}, "bottom": {"ionisation_energy": 7.75, "electron_affinity": 3.2}, "gap": 4.56}, "one-shot HSE06": {"top": {"ionisation_energy": 8.49, "electron_affinity": 2.73}, "bottom": {"ionisation_energy": 8.49, "electron_affinity": 2.73}, "gap": 5.75}}, "change_in_the_crystal's_ionisation_energy_from_the_bare_film_as_the_faces'_mean": {"r²SCAN+rVV10": 1.56, "one-shot HSE06": 1.56, "methods_agree_on_the_sign": "yes"}}, "r²SCAN+rVV10_structure": {"about": "Coordinations are Hoppe's effective ones, with their weighted bond lengths. An anion's charge is Bader's, with its hydrogens'. A face's anions are those down to 1.2 Å under its outer layer of cations.", "space_group_within_0.05_A": "P-1", "its_cut_leaves_two_like_faces": true, "the_crystal": {"coordination": 6.8, "bond_A": 2.125, "bader_charge_e": 2.65, "anions": ["4 O on 3 cations at 2.08 Å, -1.30 e", "4 O on 4 cations at 2.19 Å, -1.35 e"]}, "layers_of_cations_from_the_top": {"coordination": [5.8, 6.8, 6.7, 6.8, 6.8, 6.7, 6.8, 5.8], "bond_A": [2.072, 2.129, 2.119, 2.125, 2.125, 2.119, 2.129, 2.072], "bader_charge_e": [2.63, 2.66, 2.65, 2.65, 2.65, 2.65, 2.66, 2.63]}, "spacings_between_them_A": [1.385, 2.173, 1.473, 2.129, 1.473, 2.173, 1.385], "their_changes_from_the_crystal's_percent": [-7.9, 3.4, -2.1, 1.3, -2.0, 3.4, -7.9], "each_face's_anions_and_any_foreign_ones_inside": {"top": ["1 F on 1 cation at 1.93 Å, -0.72 e", "4 O on 3 cations at 2.09 Å, -1.29 e", "1 OH on 2 cations at 2.15 Å, -0.68 e"], "bottom": ["1 F on 1 cation at 1.93 Å, -0.72 e", "4 O on 3 cations at 2.09 Å, -1.29 e", "1 OH on 2 cations at 2.15 Å, -0.68 e"]}, "cell_A": [[5.249, 0.0, 0.0], [-0.822, 7.215, 0.0], [0.0, 0.0, 30.2]], "fractional_positions": {"F": "0.1019 0.2238 0.7686; 0.9301 0.5847 0.2314", "H": "0.5698 0.9702 0.7396; 0.4614 0.8383 0.2604", "O": "0.3602 0.5245 0.7131; 0.5127 0.9097 0.7125; 0.8828 0.5382 0.7118; 0.0279 0.0043 0.6947; 0.7305 0.2440 0.6715; 0.2548 0.3246 0.6473; 0.8938 0.7303 0.6422; 0.3966 0.7431 0.6418; 0.4696 0.0382 0.5967; 0.9676 0.0479 0.5958; 0.6138 0.4364 0.5924; 0.1297 0.5292 0.5704; 0.8205 0.7654 0.5488; 0.3346 0.8589 0.5274; 0.9808 0.2452 0.5247; 0.4826 0.2542 0.5223; 0.5487 0.5543 0.4778; 0.0505 0.5633 0.4753; 0.6966 0.9496 0.4726; 0.2107 0.0431 0.4512; 0.9015 0.2793 0.4297; 0.4174 0.3722 0.4076; 0.0636 0.7606 0.4043; 0.5617 0.7704 0.4034; 0.6346 0.0654 0.3582; 0.1374 0.0783 0.3579; 0.7765 0.4839 0.3527; 0.3008 0.5646 0.3285; 0.0032 0.8042 0.3053; 0.1485 0.2703 0.2882; 0.5184 0.8990 0.2875; 0.6711 0.2841 0.2869", "Hf": "0.0716 0.3006 0.7077; 0.1569 0.7480 0.6960; 0.6047 0.4978 0.6608; 0.7075 0.9762 0.6512; 0.1623 0.8035 0.5865; 0.2553 0.2768 0.5816; 0.6981 0.0189 0.5382; 0.7846 0.4898 0.5323; 0.2466 0.3187 0.4677; 0.3332 0.7896 0.4619; 0.7760 0.5317 0.4184; 0.8690 0.0050 0.4136; 0.3237 0.8323 0.3488; 0.4266 0.3107 0.3393; 0.8743 0.0606 0.3041; 0.9597 0.5079 0.2923"}}, "run_times": ["a crystal's r²SCAN+rVV10 relaxation in VASP, with steps from PET-MAD (12 atoms): 473 s on 16 vCPUs (AMD EPYC).", "a search of the faces with the learned potential PET-MAD, 7 runs (48 to 52 atoms): 143 to 387 s each on 16 vCPUs (AMD EPYC, Intel Xeon).", "a film's r²SCAN+rVV10 relaxation in VASP, with steps from PET-MAD, 2 runs (48 to 52 atoms): 497 to 685 s each on 16 vCPUs (AMD EPYC).", "relaxations with the learned potential PET-MAD, 4 runs (48 to 52 atoms): 19 to 40 s each on 8 vCPUs (AMD EPYC).", "a film's single points in VASP, in r²SCAN+rVV10, r²SCAN, PBEsol and the LDA, with Bader's charges by critic2, 2 runs (48 to 52 atoms): 706 to 893 s each on 16 vCPUs (AMD EPYC, Intel Xeon).", "a film's one-shot HSE06 single point in VASP, after one in r²SCAN+rVV10, 2 runs (48 to 52 atoms): 683 to 899 s each on 16 vCPUs (AMD EPYC).", "a crystal's single points in VASP, in r²SCAN+rVV10, r²SCAN, PBEsol and the LDA, with Bader's charges by critic2 (12 atoms): 161 s on 8 vCPUs (AMD EPYC).", "a crystal's one-shot HSE06 single point in VASP, after one in r²SCAN+rVV10, 2 runs (12 atoms): 135 to 168 s each on 8 vCPUs (AMD EPYC).", "a crystal's single points in VASP, in r²SCAN+rVV10, r²SCAN, PBEsol and the LDA, with Bader's charges by critic2 (12 atoms): 176 s on 16 vCPUs (AMD EPYC).", "a film's HSE06 single point in VASP, after one in r²SCAN+rVV10 (48 atoms): 2,405 s on 32 vCPUs (Intel Xeon).", "a crystal's HSE06 single point in VASP, after one in r²SCAN+rVV10 (12 atoms): 1,142 s on 32 vCPUs (AMD EPYC).", "a molecule's r²SCAN+rVV10 relaxation in VASP, and its single points in the other functionals (2 atoms): 496 s on 16 vCPUs (AMD EPYC)."]}